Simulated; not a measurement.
{"film": "RhAl", "face": "RhAl(110)", "precursor": "Rh(acac)3", "co_reactants": ["Al(CH3)3", "H2"], "abbreviations": {"Hacac": "acetylacetone (enol), C5H8O2", "acac": "acetylacetonate, C5H7O2"}, "about": "A calculated cycle of thermal atomic layer deposition (ALD), in growth on one face of the film itself, so it says nothing of nucleation on another material. Its values are calculated, and use a measurement only where they say so. The precursor and the process may never have been tried, and volatility wasn't calculated. * marks an adsorbed species, (g) a gas and (s) a solid. Formulas show which atoms are joined, and no multiple bonds.", "caveat": "In rev-vdW-DF2's tests of this slab with Cl, CO and an adatom, a finer k-mesh than the energies' moved an energy of adsorption by up to 0.04 eV (2.3%), a wider cell (where the site was the same) by 0.009 eV (0.5%), and more held layers by 0.06 eV (3.7%), where the percentages are of those energies' mean size.", "series": ["Thermal ALD on RhAl(110) with Al(CH3)3 and then H2, in which the metal's precursor changes", "Thermal ALD on RhAl(110) from Rh(acac)3, in which the co-reactant changes", "Thermal ALD from Rh(acac)3 and Al(CH3)3 and then H2, in which the film or its face changes"], "conditions": "Single Al(CH3)3 units are in equilibrium with larger molecules, which are taken to land as such units with no barrier.", "method": {"slab": "The slab was cut from the crystal at rev-vdW-DF2's lattice (a = 2.990 Å), and is 6.4 Å thick, with its lowest 50% of atoms held and Al and Rh outermost. In rev-vdW-DF2 it had the lowest surface energy of 8 endings of 5 low-index faces that aren't polar, each in its smallest cell, at chemical potentials midway between those of the film's equilibria with its two neighbouring solids.", "dft": "Plane-wave PAW DFT in our DFT code. Each adsorbed fragment and each step was calculated alone on a slab about 11 to 14 Å wide. Learned potentials proposed poses and paths, and rev-vdW-DF2 gave the structures and the adsorbates' harmonic vibrations. r²SCAN+rVV10, optB88-vdW and RPBE are single points on those. optB88-vdW is close kin to rev-vdW-DF2, so their agreement shows little. RPBE has no dispersion, and can leave a molecule unbound on those structures, which acts as a false barrier to its landing, so its kinetics means little for bulky precursors.", "network": "The steps were listed by rule: the loss of each ligand, the scissions of small fragments, chosen transfers of H and of ligands, and the ways to volatile products. A step outside that list may be faster. A metal complex or silane that any of our cycles doses is taken only in the pose in which it lands, even where a step makes it on the face. Some have a form that is lower by 0.2 to about 2 eV, so such a step can be far too slow. A larger ligand breaks down only by the one or two routes that a rough search with the learned potential PET-MAD found easiest, and takes H in one order. That choice matters: for one Ru precursor, adding other cycles' carbon fragments cut the growth 7 to 600 times, and the precursor's own deposition thousands of times. The co-reactant by itself runs on all this cycle's steps, which depend on the precursor's ligands, so its own deposit, and whether growth counts as self-limited, can differ greatly between cycles on one face.", "rates": "Harmonic transition-state theory, on the adsorbates' own modes less a saddle's lowest, with those under 50 cm⁻¹ raised to that, and ideal gases with their full entropy. There's no tunnelling, and equivalent paths count once. Diffusion and a molecule's landing in its adsorbed state are assumed to have no barrier. An atom joins or leaves a solid, with no barrier, as a bare adatom. On a flat face a lone one usually lies well above the solid, so the last ligand may leave more easily at a real step or island. A metal atom can also do so with one of the face's O, as at a kink, and in a further run with one halogen. Either can give etching, which may or may not be real. Where DFT's layers of a compound film's own elements, or of Al or Zn, gather into islands, atoms also pass straight between those and the solids, which can speed etching as well as growth, though a step's values are a lone adatom's. Other atoms first have to leave theirs.", "simulation": "Our own mean-field rate equations, with 15 sites a nm² and nothing fitted to measurements, ran from the clean face for up to 100 cycles. Residues can go on building up for thousands, so even a growth that isn't marked as still changing may later fall, or stop. By-products never return, one with a metal, Si or B but no C or H leaves no faster than its vapour pressure in that functional allows (where it isn't also a reactant, and the calculated solids and 100 Pa of O2 can make it up; RPBE's is often many powers of ten above the others', and can give false etching), and the face keeps its structure. In a cycle, residues stay on top and block the face, and a solid that their chemical potentials favour is only noted. The precursor was also run by itself, on the steps that all its cycles on this face share, and once more with its metal's carbides, nitrides, oxides and phosphides free to grow and one atomic layer of the film within reach. Any carbon of its own can also become graphite, with no barrier, in a third such run, and in no other. In those three its own O, and its N except on a nitride, are crowded as its other fragments are. No other solid has a surface of its own, so the model can miss the growth of an oxide that ends a real window. The cycles ended sooner only where they repeated exactly, or were very slow to integrate. Any others are marked as still changing if their deposit varied by over 5% plus 0.005 atoms a nm² in the last 30, unless they swing. A swing's mean can depend on the time steps. The metal and each calculated compound of the film's two elements can grow, with no barrier to nucleation or to mixing, though a bare metal atom reaches a compound only through its pure solid, and one atomic layer of the earlier film can react in each cycle, or in the whole of a reactant's run by itself. Many windows rest on that depth. Bare foreign adatoms that are under 1e-20 a site name no solid, unless the face also holds islands of them, or bare carbon chains.", "crowding": "A fragment's binding weakens as in DFT's layers of it, or of one with the same two or more atoms other than H, and steeply beyond the densest, which a small cell can make too sharp for a large ligand. Any other, and NH3, is raised by the layer's spreading pressure times its van der Waals footprint, and if it's volatile by at most its binding. Any attraction in DFT's layers is left out, unless single atoms gather into islands. A gas with a calculated vapour pressure counts as volatile above 1e-4 Pa, a sharp switch that can itself start or stop the growth. Only this cycle's own layers lend their curves, so another cycle on this face may crowd the same fragment differently. A molecule that may lie on top of the layer takes almost no room, so one that evaporates slowly can pile up past a layer. A metal complex's saddle is raised as its reactants are, and any other by the mean of its two sides. There are no hydrogen bonds between unlike species, so NH3 and H2O are hindered too much. In 5678 of our rev-vdW-DF2 calculations of a fragment or a saddle in a layer of another, made after this rule was chosen, the mean rise was 0.52 eV, and 0.80 eV by this rule, whose mean error was 0.50 eV (77% of the rises' mean size). 40% of those layers were of O, CO, Cl or F, and 75% on pure metals. A full layer can jam, since a step's products need their whole size in it, which can give a false lack of growth. Growth can be very sensitive to those sizes: making one residue 7% smaller cut one cycle's a hundredfold, and giving fragments that differ only in H their own sizes, in place of one, moved some onsets by over 200 K, in several functionals alike. The model also assumes that H crowds only H, that bare metal atoms crowd only each other, that a co-reactant's own O, N, halogen, Si, B, Al or Zn species crowd only each other (but for O beside a halide or oxide precursor), and that all the rest crowd each other. In DFT's layers those groups do crowd each other. The assumption stands in for a real layer's defects and for reactions on top of it, so the groups' amounts can add up to more than a real face holds. One further run has a single group. Where a layer was calculated in two cells, and its lone fragment binds more strongly in the wider one than in the narrower, that gain is left out, as is any smaller repulsion."}, "checks_against_measurements": ["This model missed our pass mark against published processes (70% of each outcome right, and temperatures within 50 K, better than guessing their median and 75% in order). So did an earlier version, whose cases guided its changes. It ran at its own doses, on flat faces, and is fitted to no case, but wasn't built blind to any. Growth counted, self-limited or not, at any temperature that the paper tried, unless one foreign solid stayed favoured. The figures are rev-vdW-DF2's. Its new cases are too few for a pass. Of 6 processes that grew the metal, it grew it in 3, but all of those are just old cases with one more dose. In 6 that grew an oxide or a nitride, it grew no metal, but nothing else either. For 7 precursors, its temperatures of decomposition were a mean 219 K from the published ones (42% of the absolute temperature; +162 K with its sign), or 120 K (23%; +40 K) if their carbon can become graphite, against 85 K for guessing their median. Many of the published ones are only upper bounds, and one is disputed. On the old cases, which are no test of the changes, it grew the metal in 19 of the 24 that did (RPBE in 4, and rev-vdW-DF2 in 2 if every adsorbate crowds every other), and wrongly in 3 of the 11 that didn't. It was off by 78 K (16%; +58 K) in 18 lowest reported temperatures of growth, against 47 K for guessing, and by 267 K (50%; +255 K) in 8 of decomposition, or 126 K (24%; +37 K) with graphite, against 86 K. Temperatures outside 50 to 650 °C count as those ends, and without graphite 9 of the 15 precursors didn't decompose below 650 °C. Most of the processes that grew the metal burn the ligands of Ru, Rh or Ir, and none confirms the model's growth from a chloride, or of a silicide or an aluminide.", "Against the tabulated enthalpies of 26 whole reactions of 12 precursors (halides, carbonyls and RuO₄), for each molecule of precursor, the mean absolute error was 1.57 eV (47% of the mean size) in rev-vdW-DF2, 1.59 (47%) in r²SCAN+rVV10, 1.94 (57%) in optB88-vdW and 1.76 (52%) in RPBE. Every one was too far uphill in every method, so the methods' spread doesn't show this error. VASP repeated three of them in all but RPBE, and was a further 0.05 to 0.36 eV uphill (2% to 13% of the error). In rev-vdW-DF2, 93 differences between them of over 0.3 eV (5.1 on average) were 15% off, and 95% had the right sign. So rev-vdW-DF2 missed our pass mark (0.5 eV and 15%). For 3 that burn two precursors' ligands, the mean absolute error was 5.53 eV (8.9% of the mean size) in rev-vdW-DF2, 4.46 (7.1%) in r²SCAN+rVV10, 5.67 (9.1%) in optB88-vdW and 4.88 (7.8%) in RPBE. So rev-vdW-DF2 missed our pass mark (the same).", "Against 15 barriers of small molecules on Ru, Rh, Ir and NiAl, derived from measurements (three are those of functionals that match molecular beams, one of them RPBE), the mean absolute error was 0.41 eV (46% of the mean size) in rev-vdW-DF2, 0.50 (55%) in r²SCAN+rVV10, 0.35 (39%) in optB88-vdW and 0.16 (18%) in RPBE. On average rev-vdW-DF2 put the 7 from the gas 0.56 eV (77%) too low, the 5 splittings on the surface 0.29 eV (31%) too low and the 3 recombinations 0.28 eV (22%) too high. In rev-vdW-DF2, 29 differences between them of over 0.2 eV (0.87 on average) were 58% off, and 86% had the right sign. So rev-vdW-DF2 missed our pass mark (0.2 eV and 25%, with differences under 50% off and 85% right in sign). RPBE met it. Trends between faces are barely tested. No measured case had a halogen, a precursor or a large ligand, or was on Mo or a silicide.", "Against 9 binding energies of H, O and small molecules on Ru, Rh and Ir, derived from measurements, the mean absolute error was 0.33 eV (29% of the mean size) in rev-vdW-DF2, 0.49 (43%) in r²SCAN+rVV10, 0.33 (29%) in optB88-vdW and 0.29 (25%) in RPBE. In rev-vdW-DF2, all of them were too strong. RPBE's error is mostly that of NH₃ and two alkanes, which it binds too weakly or not at all. So rev-vdW-DF2 missed our pass mark (0.2 eV and 25%, with differences under 50% off and 85% right in sign). Trends between faces are barely tested. No measured case had a halogen, a precursor or a large ligand, or was on Mo or a compound."], "this_network": {"fragments": 81, "steps": {"with a saddle": 115, "with an estimated top": 3}, "layers": 14}, "how_steps_are_given": "All are for the bare face, and count from reactants that lie apart, so crowding changes them. A rate is the constant times each reactant's coverage, and a landing's is for one site at its dose's pressure. The lists of fastest steps rank only scissions, chosen transfers and desorption, and not additions or most other reverse steps, which may be faster.", "cycle": {"simulation": "rev-vdW-DF2's at 400 °C", "outcome": "self-limited growth, off the film's composition", "its last cycle's balance for each Rh atom, to two figures, without traces but with side reactions, which an endless supply of gas can make huge": "Rh(acac)3(g) + 67 Al(CH3)3(g) → 0.065 Rh4Al13(s) + 0.028 Rh2Al5(s) + 0.34 Rh2Al9(s) + 63 Al(s) + 0.17 AlH2(acac)(g) + 0.53 CH2CCHCCH(g) + 13 CH3CHCH2(g) + 0.51 CH3CCH(g) + 14 C2H4(g) + 0.29 HCHO(g) + 58 C2H2(g) + 4.8 CO(g) + 140 H2(g) + 0.13 CH3(g) + 24 CH4(g) + 0.52 H2O(g)", "route": "One closed route along that cycle's net flows, for one unit of Rh2Al9. Others run beside it, so its net reaction needn't be the balance. On balance this route takes up no H2.", "net": {"reaction": "2 Rh(acac)3(g) + 9 Al(CH3)3(g) → Rh2Al9(s) + 6 CH3CHCH2(g) + 6 C2H4(g) + 15/2 C2H2(g) + 12 CO(g) + 24 H2(g)", "electronic energy, and free energy at 200, 300 and 400 °C with each gas at 1 bar, in eV": {"rev-vdW-DF2": [40.89, 7.57, 1.82, -3.93], "r²SCAN+rVV10": [45.91, 12.59, 6.84, 1.09], "optB88-vdW": [41.08, 7.76, 2.01, -3.74], "RPBE": [35.77, 2.45, -3.3, -9.05]}, "by_other_methods": {"about": "Enthalpy at 298 K, partly from measurement. The gases and the solid's free atoms are in each method, in Gaussians, with rev-vdW-DF2's vibrations. It has no spin–orbit coupling, whose lowering of a heavy atom would put deposition further downhill. No rate or simulation uses it. Against the tabulated enthalpies of 12 reductions of gaseous halides and oxides by H₂, the mean absolute error was 0.46 eV (20% of the mean size) in ωB97M-V, 0.55 (23%) in ωB97M(2) and 0.35 (15%) in CCSD(T). So ωB97M-V missed our pass mark (0.5 eV and 15%). On the 26 reactions by which the slabs' methods were checked, the mean absolute error was 0.72 eV (21% of the mean size) in ωB97M-V, 0.85 (25%) in ωB97M(2) and 0.32 (9.4%) in CCSD(T). On the 3 that burn ligands, the mean absolute error was 1.68 eV (2.7% of the mean size) in ωB97M-V, 1.68 (2.7%) in ωB97M(2) and 0.32 (2.1%) in CCSD(T) (on the 1 that gave a value). No scored case had Rh or Ir.", "enthalpy_at_25_°C_eV": {"ωB97M-V": 33.33, "ωB97M(2)": 33.04}}}, "doses": [{"dose": "Rh(acac)3", "sum": "2 Rh(acac)3(g) + 9 Al* → Rh2Al9(s) + 6 CCCHCC* + 18 H2(g) + 12 O*", "steps": [{"step": "Rh(acac)3(g) → Rh(acac)3*", "times": "2", "rev-vdW-DF2": [-1.55, 0.0, 3.6, 3.6, 3.5], "r²SCAN+rVV10": [-2.05, 0.0, 3.6, 3.6, 3.5], "optB88-vdW": [-1.6, 0.0, 3.6, 3.6, 3.5], "RPBE": [1.96, 1.96, -26.7, -23.0, -20.4]}, {"step": "Rh(acac)3* → Rh(acac)2* + acac*", "times": "2", "note": "Its top is the highest of several saddles.", "rev-vdW-DF2": [-2.33, 2.8, 4.8, 6.3], "r²SCAN+rVV10": [-2.16, 1.18, 2.0, 4.2, 5.8], "optB88-vdW": [-2.41, 0.96, 4.4, 6.2, 7.4], "RPBE": [-1.94, 0.56, 8.6, 9.7, 10.4], "bonds_at_the_saddle": "Rh–O 2.09 Å", "log10_prefactor": 14.6}, {"step": "Rh(acac)2* → Rh(CH3C(O)CC(CH3)O)(acac)* + H*", "times": "2", "rev-vdW-DF2": [0.03, 0.63, 8.0, 8.9, 9.5], "r²SCAN+rVV10": [-0.04, 0.64, 7.9, 8.8, 9.4], "optB88-vdW": [0.15, 0.77, 6.5, 7.6, 8.4], "RPBE": [-0.37, 2.8, 4.6, 5.8], "bonds_at_the_saddle": "C–H 1.79 Å", "log10_prefactor": 14.4}, {"step": "Rh(CH3C(O)CC(CH3)O)(acac)* → Rh(acac)* + CH3C(O)CC(CH3)O*", "times": "2", "rev-vdW-DF2": [-0.26, 0.54, 7.8, 8.8, 9.5], "r²SCAN+rVV10": [-0.27, 0.51, 8.1, 9.1, 9.8], "optB88-vdW": [0.55, 7.7, 8.8, 9.5], "RPBE": [0.06, 0.65, 6.6, 7.9, 8.7], "bonds_at_the_saddle": "Rh–C 2.87 Å", "log10_prefactor": 13.6}, {"step": "Rh(acac)* → Rh(CH3C(O)CC(CH3)O)* + H*", "times": "2", "rev-vdW-DF2": [0.01, 0.67, 7.3, 8.3, 9.0], "r²SCAN+rVV10": [0.05, 0.75, 6.5, 7.6, 8.4], "optB88-vdW": [0.12, 0.8, 6.0, 7.2, 8.1], "RPBE": [-0.03, 0.62, 7.8, 8.7, 9.4], "bonds_at_the_saddle": "C–H 1.61 Å", "log10_prefactor": 14.2}, {"step": "Rh(CH3C(O)CC(CH3)O)* → Rh* + CH3C(O)CC(CH3)O*", "times": "2", "rev-vdW-DF2": [0.08, 0.19, 10.5, 11.0, 11.3], "r²SCAN+rVV10": [0.07, 0.21, 10.3, 10.8, 11.1], "optB88-vdW": [0.04, 0.09, 11.6, 11.9, 12.1], "RPBE": [-0.11, 0.05, 12.0, 12.2, 12.4], "bonds_at_the_saddle": "Rh–C 2.74 Å", "log10_prefactor": 12.7}, {"step": "acac* → CH3C(O)CC(CH3)O* + H*", "times": "2", "rev-vdW-DF2": [-0.16, 0.47, 10.0, 10.7, 11.2], "r²SCAN+rVV10": [-0.21, 0.5, 9.7, 10.4, 11.0], "optB88-vdW": [-0.14, 0.45, 10.2, 10.9, 11.4], "RPBE": [-0.39, 0.05, 13.0, 13.1, 13.1], "bonds_at_the_saddle": "C–H 1.57 Å", "log10_prefactor": 14.9}, {"step": "CH3C(O)CC(CH3)O* → CH3CCC(CH3)O* + O*", "times": "6", "rev-vdW-DF2": [-0.23, 0.72, 5.1, 6.3, 7.2], "r²SCAN+rVV10": [0.76, 4.7, 6.1, 7.0], "optB88-vdW": [-0.29, 0.68, 5.6, 6.8, 7.6], "RPBE": [-0.08, 1.01, 2.0, 3.8, 5.1], "bonds_at_the_saddle": "C–O 1.73 Å", "log10_prefactor": 12.7}, {"step": "CH3CCC(CH3)O* → CH3CCCCH3* + O*", "times": "6", "rev-vdW-DF2": [0.17, 1.02, 2.2, 4.0, 5.3], "r²SCAN+rVV10": [0.12, 1.05, 1.9, 3.8, 5.1], "optB88-vdW": [0.08, 0.99, 2.5, 4.3, 5.5], "RPBE": [0.4, 1.26, -0.4, 1.9, 3.5], "bonds_at_the_saddle": "C–O 1.97 Å", "log10_prefactor": 13.0}, {"step": "CH3CCCCH3* → CH3CCCCH2* + H*", "times": "6", "rev-vdW-DF2": [-0.05, 0.73, 6.1, 7.3, 8.1], "r²SCAN+rVV10": [-0.15, 0.72, 6.2, 7.3, 8.1], "optB88-vdW": [0.05, 0.82, 5.1, 6.4, 7.4], "RPBE": [-0.06, 0.9, 4.2, 5.7, 6.7], "bonds_at_the_saddle": "C–H 1.62 Å", "log10_prefactor": 13.6}, {"step": "CH3CCCCH2* → CH3CC* + CH2C*", "times": "6", "rev-vdW-DF2": [0.27, 1.35, -0.5, 2.0, 3.7], "r²SCAN+rVV10": [0.26, 1.41, -1.1, 1.5, 3.3], "optB88-vdW": [1.31, 0.0, 2.4, 4.0], "RPBE": [0.48, 1.46, -1.6, 1.1, 2.9], "bonds_at_the_saddle": "C–C 1.91 Å", "log10_prefactor": 13.9}, {"step": "CH3CC* → CH2CC* + H*", "times": "6", "rev-vdW-DF2": [0.47, 1.2, 1.8, 3.7, 5.1], "r²SCAN+rVV10": [0.4, 1.27, 1.1, 3.1, 4.6], "optB88-vdW": [0.57, 1.27, 1.1, 3.1, 4.6], "RPBE": [0.62, 1.29, 0.9, 3.0, 4.5], "bonds_at_the_saddle": "C–H 1.75 Å", "log10_prefactor": 14.3}, {"step": "CH2CC* → CHCC* + H*", "times": "6", "rev-vdW-DF2": [0.36, 1.1, 2.5, 4.3, 5.6], "r²SCAN+rVV10": [0.34, 1.14, 2.1, 4.0, 5.4], "optB88-vdW": [0.37, 1.13, 2.2, 4.1, 5.4], "RPBE": [0.51, 1.24, 1.1, 3.1, 4.6], "bonds_at_the_saddle": "C–H 1.72 Å", "log10_prefactor": 14.0}, {"step": "CH2C* → CHC* + H*", "times": "6", "rev-vdW-DF2": [-0.06, 0.96, 4.4, 6.0, 7.1], "r²SCAN+rVV10": [-0.22, 0.86, 5.6, 7.0, 7.9], "optB88-vdW": [0.02, 1.05, 3.5, 5.2, 6.4], "RPBE": [0.03, 1.05, 3.5, 5.2, 6.5], "bonds_at_the_saddle": "C–H 1.51 Å", "log10_prefactor": 14.5}, {"step": "CHC* → C2* + H*", "times": "6", "rev-vdW-DF2": [0.17, 1.2, 1.5, 3.6, 5.1], "r²SCAN+rVV10": [0.06, 1.19, 1.7, 3.7, 5.1], "optB88-vdW": [0.21, 1.26, 0.9, 3.1, 4.6], "RPBE": [1.27, 0.8, 3.0, 4.6], "bonds_at_the_saddle": "C–H 1.57 Å", "log10_prefactor": 14.2}, {"step": "CHCC* + C2* → CCCHCC*", "times": "6", "rev-vdW-DF2": [-0.77, 1.09, 1.4, 3.4, 4.8], "r²SCAN+rVV10": [-0.61, 1.24, -0.2, 2.1, 3.7], "optB88-vdW": [-0.74, 1.13, 1.0, 3.1, 4.5], "RPBE": [-0.91, 1.1, 1.2, 3.3, 4.7], "bonds_at_the_saddle": "C–C 2.00 Å", "log10_prefactor": 13.0}, {"step": "2 H* → H2*", "times": "18", "rev-vdW-DF2": [0.47, 0.48, 7.8, 8.9, 9.7], "r²SCAN+rVV10": [0.49, 0.49, 7.6, 8.8, 9.6], "optB88-vdW": [0.45, 0.48, 8.0, 9.1, 9.9], "RPBE": [0.43, 0.45, 8.3, 9.3, 10.0], "bonds_at_the_saddle": "H–H 1.18 Å", "log10_prefactor": 13.2}, {"step": "H2* → H2(g)", "times": "18", "rev-vdW-DF2": [0.52, 0.52, 9.4, 10.3, 10.9], "r²SCAN+rVV10": [0.71, 0.71, 7.3, 8.5, 9.4], "optB88-vdW": [0.41, 0.41, 10.5, 11.2, 11.6], "RPBE": [0.3, 0.3, 11.7, 12.1, 12.5], "log10_prefactor": 14.8}, {"step": "Rh* → Rh(s)", "times": "2", "reaction_energy_eV": {"rev-vdW-DF2": -1.04, "r²SCAN+rVV10": -1.07, "optB88-vdW": -0.93, "RPBE": -0.76}}, {"step": "2/9 Rh(s) + Al* → 1/9 Rh2Al9(s)", "times": "9", "reaction_energy_eV": {"rev-vdW-DF2": -0.01, "r²SCAN+rVV10": -0.07, "optB88-vdW": 0.0, "RPBE": -0.24}}]}, {"dose": "Al(CH3)3", "sum": "9 Al(CH3)3(g) + 12 O* → 9 Al* + 15/2 C2H2(g) + 12 CO(g) + 33 H2(g)", "steps": [{"step": "Al(CH3)3(g) → Al(CH3)3*", "times": "9", "rev-vdW-DF2": [-1.47, 0.0, 5.0, 4.9, 4.9], "r²SCAN+rVV10": [-1.67, 0.0, 5.0, 4.9, 4.9], "optB88-vdW": [-1.43, 0.0, 5.0, 4.9, 4.9], "RPBE": [-0.42, 0.0, 3.9, 3.4, 3.0]}, {"step": "Al(CH3)3* → Al(CH3)2* + CH3*", "times": "9", "rev-vdW-DF2": [-0.13, 0.0, 13.0, 13.1, 13.1], "r²SCAN+rVV10": [-0.29, 0.0, 13.0, 13.1, 13.1], "optB88-vdW": [-0.01, 0.03, 12.8, 12.8, 12.8], "RPBE": [-0.05, 0.02, 12.9, 12.9, 12.9], "bonds_at_the_saddle": "Al–C 3.10 Å", "log10_prefactor": 13.1}, {"step": "Al(CH3)2* → Al(CH3)* + CH3*", "times": "9", "rev-vdW-DF2": [-0.3, 10.3, 10.7, 11.0], "r²SCAN+rVV10": [-0.35, 0.29, 9.8, 10.3, 10.7], "optB88-vdW": [0.2, 10.8, 11.2, 11.4], "RPBE": [-0.24, 10.3, 10.7, 11.0], "bonds_at_the_saddle": "Al–C 2.70 Å", "log10_prefactor": 12.9}, {"step": "Al(CH3)* → Al* + CH3*", "times": "9", "rev-vdW-DF2": [0.88, 1.46, -3.0, -0.4, 1.5], "r²SCAN+rVV10": [0.9, 1.58, -4.3, -1.4, 0.6], "optB88-vdW": [0.97, 1.47, -3.1, -0.4, 1.4], "RPBE": [1.29, 1.79, -6.5, -3.2, -0.9], "bonds_at_the_saddle": "Al–C 2.71 Å", "log10_prefactor": 12.5}, {"step": "CH3* → CH2* + H*", "times": "27", "rev-vdW-DF2": [0.26, 0.64, 7.1, 8.1, 8.9], "r²SCAN+rVV10": [0.29, 0.7, 6.5, 7.6, 8.4], "optB88-vdW": [0.32, 0.71, 6.4, 7.5, 8.4], "RPBE": [0.34, 0.7, 6.5, 7.7, 8.5], "bonds_at_the_saddle": "C–H 1.73 Å", "log10_prefactor": 13.8}, {"step": "CH2* → CH* + H*", "times": "27", "rev-vdW-DF2": [-0.01, 0.64, 7.3, 8.3, 9.0], "r²SCAN+rVV10": [-0.1, 0.7, 6.7, 7.8, 8.6], "optB88-vdW": [-0.03, 0.65, 7.2, 8.2, 9.0], "RPBE": [0.1, 0.74, 6.2, 7.5, 8.3], "bonds_at_the_saddle": "C–H 1.68 Å", "log10_prefactor": 13.9}, {"step": "2 CH* → C2H2*", "times": "15/2", "rev-vdW-DF2": [-1.41, 0.62, 6.2, 7.4, 8.2], "r²SCAN+rVV10": [-1.43, 0.71, 5.2, 6.5, 7.5], "optB88-vdW": [-1.29, 0.72, 5.1, 6.4, 7.4], "RPBE": [-1.54, 0.56, 6.8, 7.9, 8.6], "bonds_at_the_saddle": "C–C 2.29 Å", "log10_prefactor": 12.8}, {"step": "C2H2* → C2H2(g)", "times": "15/2", "rev-vdW-DF2": [2.38, 2.38, -7.7, -3.4, -0.4], "r²SCAN+rVV10": [2.67, 2.67, -10.8, -6.0, -2.6], "optB88-vdW": [2.25, 2.25, -6.3, -2.3, 0.6], "RPBE": [1.7, 1.7, -0.5, 2.5, 4.7], "log10_prefactor": 17.5}, {"step": "CH* + O* → HCO*", "times": "12", "rev-vdW-DF2": [0.17, 1.24, -0.3, 2.0, 3.6], "r²SCAN+rVV10": [0.28, 1.42, -2.3, 0.4, 2.2], "optB88-vdW": [0.29, 1.37, -1.7, 0.8, 2.6], "RPBE": [-0.11, 1.2, 0.1, 2.4, 3.9], "bonds_at_the_saddle": "C–O 1.81 Å", "log10_prefactor": 12.9}, {"step": "HCO* → CO* + H*", "times": "12", "rev-vdW-DF2": [-1.0, 0.66, 7.3, 8.3, 9.0], "r²SCAN+rVV10": [-1.11, 0.68, 7.1, 8.1, 8.9], "optB88-vdW": [-0.91, 0.76, 6.2, 7.4, 8.3], "RPBE": [-1.11, 0.7, 6.8, 7.9, 8.7], "bonds_at_the_saddle": "C–H 1.33 Å", "log10_prefactor": 14.1}, {"step": "CO* → CO(g)", "times": "12", "rev-vdW-DF2": [1.88, 1.88, -3.6, -0.3, 2.0], "r²SCAN+rVV10": [2.06, 2.06, -5.5, -1.9, 0.7], "optB88-vdW": [1.81, 1.81, -2.9, 0.3, 2.5], "RPBE": [1.52, 1.52, 0.2, 2.9, 4.7], "log10_prefactor": 16.3}, {"step": "2 H* → H2*", "times": "33", "values": "as above"}, {"step": "H2* → H2(g)", "times": "33", "values": "as above"}]}, {"dose": "H2", "sum": "6 CCCHCC* + 27 H2(g) → 6 CH3CHCH2(g) + 6 C2H4(g)", "steps": [{"step": "H2(g) → H2*", "times": "27", "rev-vdW-DF2": [-0.52, 0.0, 5.8, 5.7, 5.7], "r²SCAN+rVV10": [-0.71, 0.0, 5.8, 5.7, 5.7], "optB88-vdW": [-0.41, 0.0, 5.8, 5.7, 5.7], "RPBE": [-0.3, 0.0, 5.8, 5.7, 5.7]}, {"step": "H2* → 2 H*", "times": "27", "rev-vdW-DF2": [-0.47, 0.01, 13.0, 13.1, 13.1], "r²SCAN+rVV10": [-0.49, 0.0, 13.0, 13.1, 13.1], "optB88-vdW": [-0.45, 0.03, 13.0, 13.1, 13.1], "RPBE": [-0.43, 0.02, 13.0, 13.1, 13.1], "bonds_at_the_saddle": "H–H 1.18 Å", "log10_prefactor": 13.2}, {"step": "CCCHCC* + H* → CHCCHCC*", "times": "6", "rev-vdW-DF2": [-0.28, 0.75, 5.0, 6.4, 7.4], "r²SCAN+rVV10": [-0.28, 0.8, 4.5, 6.0, 7.1], "optB88-vdW": [-0.24, 0.77, 4.8, 6.3, 7.3], "RPBE": [-0.32, 0.74, 5.1, 6.5, 7.5], "bonds_at_the_saddle": "C–H 1.58 Å", "log10_prefactor": 13.0}, {"step": "CHCCHCC* + H* → CH2CCHCC*", "times": "6", "rev-vdW-DF2": [0.06, 0.66, 5.9, 7.1, 8.0], "r²SCAN+rVV10": [0.23, 0.71, 5.3, 6.7, 7.6], "optB88-vdW": [-0.11, 0.66, 5.8, 7.1, 8.0], "RPBE": [0.02, 0.64, 6.0, 7.3, 8.2], "bonds_at_the_saddle": "C–H 1.63 Å", "log10_prefactor": 12.9}, {"step": "CH2CCHCC* + H* → CH2CCHCCH*", "times": "6", "rev-vdW-DF2": [-0.51, 0.66, 6.0, 7.2, 8.1], "r²SCAN+rVV10": [-0.54, 0.7, 5.5, 6.9, 7.8], "optB88-vdW": [-0.49, 0.66, 6.0, 7.2, 8.1], "RPBE": [-0.56, 0.65, 6.1, 7.3, 8.2], "bonds_at_the_saddle": "C–H 1.61 Å", "log10_prefactor": 13.1}, {"step": "CH2CCHCCH* + H* → CH2CCHCCH2*", "times": "6", "rev-vdW-DF2": [-0.21, 0.65, 5.9, 7.1, 8.0], "r²SCAN+rVV10": [-0.09, 0.69, 5.5, 6.8, 7.7], "optB88-vdW": [-0.36, 0.66, 5.8, 7.0, 7.9], "RPBE": [-0.2, 0.64, 6.0, 7.2, 8.1], "bonds_at_the_saddle": "C–H 1.59 Å", "log10_prefactor": 12.8}, {"step": "CH2CCHCCH2* + H* → CH3CCHCCH2*", "times": "6", "rev-vdW-DF2": [0.1, 0.5, 7.4, 8.4, 9.1], "r²SCAN+rVV10": [0.08, 0.49, 7.5, 8.4, 9.1], "optB88-vdW": [0.05, 0.52, 7.2, 8.2, 9.0], "RPBE": [0.01, 0.47, 7.6, 8.6, 9.3], "bonds_at_the_saddle": "C–H 1.62 Å", "log10_prefactor": 12.8}, {"step": "CH3CCHCCH2* → CH3CCH* + CH2C*", "times": "6", "rev-vdW-DF2": [0.2, 1.24, 0.7, 2.9, 4.6], "r²SCAN+rVV10": [0.19, 1.31, -0.1, 2.3, 4.0], "optB88-vdW": [0.26, 1.26, 0.4, 2.8, 4.4], "RPBE": [0.04, 1.16, 1.5, 3.6, 5.1], "bonds_at_the_saddle": "C–C 2.22 Å", "log10_prefactor": 13.8}, {"step": "CH3CCH* + H* → CH3CHCH*", "times": "6", "rev-vdW-DF2": [0.43, 1.09, 1.3, 3.4, 4.9], "r²SCAN+rVV10": [0.56, 1.23, -0.1, 2.2, 3.8], "optB88-vdW": [0.38, 1.08, 1.4, 3.5, 4.9], "RPBE": [0.3, 1.04, 1.8, 3.8, 5.2], "bonds_at_the_saddle": "C–H 1.55 Å", "log10_prefactor": 13.0}, {"step": "CH3CHCH* + H* → CH3CHCH2*", "times": "6", "rev-vdW-DF2": [-0.16, 0.45, 8.0, 9.0, 9.6], "r²SCAN+rVV10": [-0.1, 0.49, 7.6, 8.6, 9.3], "optB88-vdW": [-0.26, 0.47, 7.9, 8.8, 9.5], "RPBE": [0.46, 8.0, 8.9, 9.6], "bonds_at_the_saddle": "C–H 1.70 Å", "log10_prefactor": 12.9}, {"step": "CH3CHCH2* → CH3CHCH2(g)", "times": "6", "rev-vdW-DF2": [1.03, 1.03, 6.9, 8.6, 9.8], "r²SCAN+rVV10": [1.19, 1.19, 5.1, 7.2, 8.6], "optB88-vdW": [0.98, 0.98, 7.4, 9.0, 10.2], "RPBE": [0.2, 0.2, 13.0, 13.1, 13.1], "log10_prefactor": 17.7}, {"step": "CH2C* + H* → CH2CH*", "times": "6", "rev-vdW-DF2": [-0.13, 0.38, 8.8, 9.6, 10.1], "r²SCAN+rVV10": [-0.15, 0.38, 8.8, 9.5, 10.1], "optB88-vdW": [-0.12, 0.38, 8.8, 9.6, 10.1], "RPBE": [0.38, 8.8, 9.6, 10.1], "bonds_at_the_saddle": "C–H 1.71 Å", "log10_prefactor": 12.9}, {"step": "CH2CH* + H* → C2H4*", "times": "6", "rev-vdW-DF2": [-0.27, 0.45, 8.0, 8.9, 9.6], "r²SCAN+rVV10": [-0.22, 0.49, 7.6, 8.6, 9.3], "optB88-vdW": [-0.37, 0.46, 7.9, 8.8, 9.5], "RPBE": [-0.41, 0.45, 8.1, 9.0, 9.6], "bonds_at_the_saddle": "C–H 1.71 Å", "log10_prefactor": 12.9}, {"step": "C2H4* → C2H4(g)", "times": "6", "rev-vdW-DF2": [1.1, 1.1, 5.1, 6.9, 8.2], "r²SCAN+rVV10": [1.27, 1.27, 3.3, 5.5, 7.0], "optB88-vdW": [1.03, 1.03, 5.8, 7.6, 8.8], "RPBE": [0.45, 0.45, 12.0, 12.7, 13.1], "log10_prefactor": 16.6}]}]}, "competing_reactions": {"fastest_steps_of_each_reactant_and_ligand": {"Rh(acac)3*": [{"step": "Rh(acac)3* → Rh(acac)3(g)", "rev-vdW-DF2": [1.55, 1.55, 5.8, 8.8, 10.8], "r²SCAN+rVV10": [2.05, 2.05, 0.5, 4.4, 7.1], "optB88-vdW": [1.6, 1.6, 5.3, 8.3, 10.4], "RPBE": [-1.96, 0.0, 13.0, 13.1, 13.1], "log10_prefactor": 22.4}, {"step": "Rh(acac)3* + H* → Rh(acac)2* + Hacac*", "note": "Its top is the highest of several saddles.", "rev-vdW-DF2": [-1.74, 1.06, 2.9, 4.9, 6.3], "r²SCAN+rVV10": [-1.48, 1.1, 2.6, 4.6, 6.1], "optB88-vdW": [-1.82, 0.95, 4.1, 5.9, 7.1], "RPBE": [-1.32, 0.77, 6.0, 7.5, 8.5], "bonds_at_the_saddle": "Rh–O 2.33 Å, O–H 2.55 Å", "log10_prefactor": 14.3}, {"step": "Rh(acac)3* → Rh(acac)2* + acac*", "values": "as above"}], "Al(CH3)3*": [{"step": "Al(CH3)3* → Al(CH3)2* + CH3*", "values": "as above"}, {"step": "Al(CH3)3* → Al(CH3)3(g)", "rev-vdW-DF2": [1.47, 1.47, 2.9, 5.4, 7.2], "r²SCAN+rVV10": [1.67, 1.67, 0.7, 3.7, 5.7], "optB88-vdW": [1.43, 1.43, 3.3, 5.8, 7.5], "RPBE": [0.42, 0.42, 13.0, 13.1, 13.1], "log10_prefactor": 18.3}], "H2*": [{"step": "H2* → 2 H*", "values": "as above"}, {"step": "H2* → H2(g)", "values": "as above"}], "acac*": [{"step": "acac* → CH3C(O)CC(CH3)O* + H*", "values": "as above"}, {"step": "acac* → CH3CCHC(CH3)O* + O*", "rev-vdW-DF2": [-0.1, 0.39, 9.0, 9.7, 10.1], "r²SCAN+rVV10": [-0.17, 0.42, 8.7, 9.4, 9.9], "optB88-vdW": [-0.17, 0.31, 9.9, 10.4, 10.7], "RPBE": [-0.15, 0.47, 8.2, 9.0, 9.5], "bonds_at_the_saddle": "C–O 1.95 Å", "log10_prefactor": 13.1}, {"step": "acac* → CH3C(CH)O* + CH3CO*", "rev-vdW-DF2": [0.08, 0.65, 6.8, 8.0, 8.8], "r²SCAN+rVV10": [-0.03, 0.63, 7.0, 8.2, 9.0], "optB88-vdW": [0.06, 0.62, 7.2, 8.3, 9.0], "RPBE": [-0.17, 0.47, 8.7, 9.5, 10.1], "bonds_at_the_saddle": "C–C 2.08 Å", "log10_prefactor": 13.7}], "CH3*": [{"step": "CH3* → CH2* + H*", "values": "as above"}, {"step": "CH3* → CH3(g)", "rev-vdW-DF2": [1.93, 1.93, -3.2, 0.2, 2.5], "r²SCAN+rVV10": [1.9, 1.9, -2.9, 0.4, 2.7], "optB88-vdW": [1.83, 1.83, -2.2, 1.0, 3.3], "RPBE": [1.36, 1.36, 2.9, 5.2, 6.8], "log10_prefactor": 17.1}]}, "the_precursor_alone": {"gases_given_off_less_taken_up_per_nm2": {"H2(g)": 2.7, "Rh(acac)3(g)": -0.28, "CO(g)": 0.0086}, "left_on_each_nm2": {"O*": 1.7, "C2*": 0.98, "CCCHCC*": 0.44, "Rh*": 0.19}, "one_of_its_routes": "Rh(acac)3(g) → Rh* + 3 CCCHCC* + 9 H2(g) + 6 O*", "steps": [{"step": "Rh(acac)3(g) → Rh(acac)3*", "values": "as above"}, {"step": "Rh(acac)3* → Rh(acac)2* + acac*", "values": "as above"}, {"step": "Rh(acac)2* → Rh(CH3C(O)CC(CH3)O)(acac)* + H*", "values": "as above"}, {"step": "Rh(CH3C(O)CC(CH3)O)(acac)* → Rh(acac)* + CH3C(O)CC(CH3)O*", "values": "as above"}, {"step": "Rh(acac)* → Rh(CH3C(O)CC(CH3)O)* + H*", "values": "as above"}, {"step": "Rh(CH3C(O)CC(CH3)O)* → Rh* + CH3C(O)CC(CH3)O*", "values": "as above"}, {"step": "acac* → CH3C(O)CC(CH3)O* + H*", "values": "as above"}, {"step": "CH3C(O)CC(CH3)O* → CH3CCC(CH3)O* + O*", "times": "3", "values": "as above"}, {"step": "CH3CCC(CH3)O* → CH3CCCCH3* + O*", "times": "3", "values": "as above"}, {"step": "CH3CCCCH3* → CH3CCCCH2* + H*", "times": "3", "values": "as above"}, {"step": "CH3CCCCH2* → CH3CC* + CH2C*", "times": "3", "values": "as above"}, {"step": "CH3CC* → CH2CC* + H*", "times": "3", "values": "as above"}, {"step": "CH2CC* → CHCC* + H*", "times": "3", "values": "as above"}, {"step": "CH2C* → CHC* + H*", "times": "3", "values": "as above"}, {"step": "CHC* → C2* + H*", "times": "3", "values": "as above"}, {"step": "CHCC* + C2* → CCCHCC*", "times": "3", "values": "as above"}, {"step": "2 H* → H2*", "times": "9", "values": "as above"}, {"step": "H2* → H2(g)", "times": "9", "values": "as above"}]}, "by_thermodynamics": {"Rh(acac)3": {"reaction": "4 RhAl(s) + Rh(acac)3(g) → 2 Al2O3(s) + 5 Rh(s) + 39/4 C(s) + 21/4 CH4(g)", "electronic energy, and free energy at 200, 300 and 400 °C with each gas at 1 bar, in eV": {"rev-vdW-DF2": [-16.1, -18.18, -18.53, -18.85], "r²SCAN+rVV10": [-16.88, -18.96, -19.31, -19.63], "optB88-vdW": [-17.18, -19.26, -19.6, -19.93], "RPBE": [-12.14, -14.22, -14.56, -14.89]}}, "Al(CH3)3": {"reaction": "Al(CH3)3(g) → 1/4 Al4C3(s) + 9/4 CH4(g)", "electronic energy, and free energy at 200, 300 and 400 °C with each gas at 1 bar, in eV": {"rev-vdW-DF2": [-1.58, -1.92, -1.98, -2.05], "r²SCAN+rVV10": [-1.71, -2.04, -2.11, -2.17], "optB88-vdW": [-1.54, -1.87, -1.94, -2.01], "RPBE": [-1.28, -1.62, -1.69, -1.75]}}, "H2": "none"}, "decomposition_in_the_gas": {"method": "Single points in Gaussian bases in our DFT code, on PBE0-D3(BJ) structures, for the single steps that a search with the learned potential OrbMol-v2 found likeliest. Saddles have transition-state theory's rates, and bonds that break without one a ceiling, from rejoining at every collision. Surfaces, chains and routes of several steps aren't counted, and can be far faster. Against 5 measured rates of silanes' and aluminium alkyls' eliminations at high pressure, the rates were off by a mean factor of 18.1 in ωB97M-V, 19.8 in PBE0-D3(BJ) and 86.0 in r²SCAN-D4. So ωB97M-V missed our pass mark (tenfold, with differences under 50% off and 85% right in sign). No transition metal's rate was checked, nor the slowing at low pressure. These rates aren't in the simulation.", "Rh(acac)3": {"fastest_at_400_°C": "Rh(acac)3 → Rh(acac)2 + acac", "log10 of a ceiling on the calculated channels' forward rate per second at 200, 300 and 400 °C": {"ωB97M-V": [-8.3, -3.0, 0.8], "PBE0-D3(BJ)": [-8.3, -2.9, 0.8], "r²SCAN-D4": [-11.1, -5.8, -1.7], "ωB97M(2)": [-11.8, -5.9, -1.7]}}, "Al(CH3)3": {"fastest_at_400_°C": "Al(CH3)3 → Al(CH3)2 + CH3", "log10 of a ceiling on the calculated channels' forward rate per second at 200, 300 and 400 °C": {"ωB97M-V": [-21.6, -14.8, -9.9], "PBE0-D3(BJ)": [-18.9, -12.6, -8.1], "r²SCAN-D4": [-17.6, -11.4, -7.1], "ωB97M(2)": [-21.1, -14.3, -9.6], "CCSD(T)": [-20.3, -13.7, -9.0]}}, "H2": {"fastest_at_400_°C": "H2 → 2 H", "log10 of a ceiling on the calculated channels' forward rate per second at 200, 300 and 400 °C": {"ωB97M-V": [-39.8, -31.6, -25.8], "PBE0-D3(BJ)": [-38.0, -30.1, -24.5], "r²SCAN-D4": [-39.4, -31.3, -25.6], "ωB97M(2)": [-39.8, -31.6, -25.8], "CCSD(T)": [-40.2, -31.9, -26.1]}}}}, "simulated_growth": {"about": "Simulated every 25 °C. Growth is the metal's atoms a nm² in the last cycle, and counts from 0.15. That deposit may then still be changing, by tenfold or more. What one reactant deposits otherwise is named at about that share, and etching is a net loss of the metal. Such rates assume an endless supply of gas. Self-limited growth needn't be saturated, since the cycle may clear the residues that stop a reactant by itself. A window is where growth is self-limited, the metal's share of the deposit is within 9 at.% of the film's, the precursor doesn't go on depositing with its residues, and no foreign solid is named. One is named only if it's favoured at the end of every dose (in unlimited growth, of the precursor's), among the elements and the incomplete set of compounds, nearly all binary, that were calculated. The face also has to hold over one atom a nm² of each of its foreign elements, even if only in whole ligands, so a solid may be favoured within a window too. Of several, the one that gains most for each of its atoms is named, though another may be more stable. The precursor's part of a deposit is its metal, and that co-reactant's is all the rest. A rise from one length to the next is steep if each usual dose's length adds over 0.15 atoms a nm², and over a quarter of the usual growth. Growth doesn't count as self-limited where that part passes 45 atoms a nm² (80 for the precursor on a metal, with a co-reactant of Si or B, or with one of Al or Zn where the precursor alone deposits under 0.15) with or after a steep rise, even if it then levels off. Where the hundredfold dose gave under 45, but over 13.5 and over 22.5 times the usual growth, a dose 1,000 times as long was run too, which counts only if its own rise is steep. All those runs start from the clean face, which a longer dose can poison sooner, so a rise can be missed. All four functionals put every checked deposition from a halide, a carbonyl or RuO4 too far uphill, by about half of its enthalpy's mean size, so a lack of growth, or etching, may be false even where they agree.", "doubt": "The precursor's carbon has no sink in the model's main runs, so any that stays shuts the face, and limits the growth by assumption. A lack of deposition by the precursor alone, or a window's upper end, is therefore no sign that it's stable. In the other limit, if its carbon can also become graphite with no barrier, which may be too easy, the precursor alone still stops up to 650 °C in rev-vdW-DF2. Other residues, or fragments that don't reach bare C, can still shut the face, so that is no sign of stability either.", "rev-vdW-DF2": {"outcomes": {"50 to 175 °C": "no growth of RhAl, with solid Al2O3 favoured", "200 to 350 °C": "the cycles deposit an excess of the co-reactant's metal, with solid Al2O3 favoured", "375 °C": "self-limited growth, off the film's composition, with solid Al2O3 favoured", "400 to 650 °C": "self-limited growth, off the film's composition"}, "°C": [100, 150, 200, 250, 300, 350, 400], "Rh in a cycle": [0, 0, 0, 0.028, 0.051, 0.12], "Al in a cycle": [0, 0.16, 1.5, 3.5, 5.4, 8.4, 17], "Rh from the precursor alone, with no sink for its carbon": [0, 0, 0, 0, 0, 0, 0], "Rh from the precursor alone, if its residues can form solids, and its carbon graphite, with no barrier": [0, 0, 0, 0, 0, 0, 0], "atoms a nm² in a cycle with longer doses of Al(CH3)3": {"375 °C": {"times as long": [1, 10, 100, 1000], "Rh": [0.19, 0.29, 0.3, 0.3], "Al": [12, 33, 34, 34]}, "400 °C": {"times as long": [1, 10, 100, 1000], "Rh": [0.29, 0.29, 0.29], "Al": [17, 28, 28, 29]}}, "still_changing_in_the_last_cycle": "150 °C", "C left in broken ligands by its first dose": [6.0, 6.1, 5.4, 5.1, 4.8, 4.5, 4.2], "at_175_°C_where_the_cycles_give_no_growth": {"left_on_each_nm2": {"Al*": 16, "Al(CH3)*": 7.3, "O*": 4.0}, "most_limiting_step": "OH* + H* → H2O*, in the dose and purge of H2. Its barrier on the bare face is 1.16 eV. Made ten times faster both ways, it raises the growth a few cycles later from 9.9e-05 to 0.00046, the most of 56 tried that pile up no residue."}}, "r²SCAN+rVV10": {"outcomes": {"50 °C": "no growth of RhAl", "75 to 225 °C": "no growth of RhAl, with solid Al2O3 favoured", "250 to 400 °C": "the cycles deposit an excess of the co-reactant's metal, with solid Al2O3 favoured", "425 to 450 °C": "growth, off the film's composition, with solid Al2O3 favoured; the deposit rises steeply with a longer dose of Al(CH3)3, to several layers", "475 to 575 °C": "growth, off the film's composition; the deposit rises steeply with a longer dose of Al(CH3)3, to several layers", "600 to 650 °C": "the cycles deposit an excess of the co-reactant's metal, off the film's composition"}, "°C": [100, 150, 200, 250, 300, 350, 400], "Rh in a cycle": [0, 0, 0, 0, 0.035, 0.057, 0.12], "Al in a cycle": [0, 0, 0.038, 1.3, 4.9, 7.0, 9.8], "Rh from the precursor alone, with no sink for its carbon": [0, 0, 0, 0, 0, 0, 0], "Rh from the precursor alone, if its residues can form solids, and its carbon graphite, with no barrier": [0, 0, 0, 0, 0, 0, 0], "still_changing_in_the_last_cycle": "175 to 200 °C", "C left in broken ligands by its first dose": [4.4, 8.4, 8.1, 6.8, 6.1, 5.3, 4.9], "at_225_°C_where_the_cycles_give_no_growth": {"left_on_each_nm2": {"Al*": 16, "Al(CH3)*": 7.7, "O*": 4.0}, "most_limiting_step": "OH* + H* → H2O*, in the dose and purge of H2. Its barrier on the bare face is 1.33 eV. Made ten times faster both ways, it raises the growth a few cycles later from 0.00067 to 0.0026, the most of 52 tried that pile up no residue."}}, "optB88-vdW": {"Rh in a cycle": [0, 0, 0, 0, 0, 0.018, 0.096], "Al in a cycle": [0, 0.19, 0.33, 1.1, 3.3, 6.2, 9.1], "Rh from the precursor alone, with no sink for its carbon": [0, 0, 0, 0, 0, 0, 0], "Rh from the precursor alone, if its residues can form solids, and its carbon graphite, with no barrier": [0, 0, 0, 0, 0, 0, 0], "still_changing_in_the_last_cycle": "150 to 175 °C", "C left in broken ligands by its first dose": [8.5, 7.8, 6.3, 6.3, 6.0, 5.7, 5.3], "at_225_°C_where_the_cycles_give_no_growth": {"left_on_each_nm2": {"Al*": 16, "Al(CH3)*": 6.0, "O*": 4.0}, "most_limiting_step": "CH2* + O* → HCHO*, in the dose and purge of Al(CH3)3. Its barrier on the bare face is 0.87 eV. Made ten times faster both ways, it raises the growth a few cycles later from 5.7e-05 to 0.00016, the most of 60 tried that pile up no residue."}}, "RPBE": {"outcomes": {"50 to 200 °C": "no growth of RhAl", "225 to 350 °C": "no growth of RhAl, with solid C favoured", "375 to 525 °C": "the cycles deposit an excess of the co-reactant's metal, with solid C favoured", "550 to 650 °C": "the cycles deposit an excess of the co-reactant's metal"}, "°C": [100, 150, 200, 250, 300, 350, 400], "Rh in a cycle": [0, 0, 0, 0, 0, 0, 0], "Al in a cycle": [0, 0, 0, 0, 0.12, 0.77, 3.2], "Rh from the precursor alone, with no sink for its carbon": [0, 0, 0, 0, 0, 0, 0], "Rh from the precursor alone, if its residues can form solids, and its carbon graphite, with no barrier": [0, 0, 0, 0, 0, 0, 0], "still_changing_in_the_last_cycle": "300 °C", "C left in broken ligands by its first dose": [0, 0, 0, 0, 0, 0, 0], "at_350_°C_where_the_cycles_give_no_growth": {"left_on_each_nm2": {"Al*": 16, "Al(CH3)*": 5.2}}}, "rev-vdW-DF2, if every adsorbate crowds every other": {"50 to 250 °C": "no growth of RhAl", "275 to 400 °C": "no growth of RhAl, with solid C favoured", "425 to 575 °C": "no growth of RhAl", "600 to 650 °C": "the cycles deposit an excess of the co-reactant's metal"}}, "one_simulated_cycle": {"about": "Only the largest amounts are given.", "doses": [{"dose": "Rh(acac)3", "gases_given_off_less_taken_up": {"H2(g)": 2.4, "CO(g)": 0.0089}, "left_after_its_purge": {"Al*": 16, "O*": 2.0, "AlH*": 1.6, "C2*": 0.87, "CCCHCC*": 0.36}, "change_in_solids": {"Al(s)": -0.92, "Rh2Al9(s)": 0.086}}, {"dose": "Al(CH3)3", "gases_given_off_less_taken_up": {"H2(g)": 52, "Al(CH3)3(g)": -17, "C2H2(g)": 15, "CO(g)": 1.2, "HCHO(g)": 0.073, "AlH2(acac)(g)": 0.038, "CH4(g)": 0.036}, "left_after_its_purge": {"Al*": 16, "Al(CH3)*": 5.9, "CCCHCC*": 3.6, "O*": 0.74}, "change_in_solids": {"Al(s)": 13}}, {"dose": "H2", "gases_given_off_less_taken_up": {"H2(g)": -20, "CH4(g)": 5.9, "C2H4(g)": 3.4, "CH3CHCH2(g)": 3.3, "CH2CCHCCH(g)": 0.13, "H2O(g)": 0.13, "CH3CCH(g)": 0.13}, "left_after_its_purge": {"Al*": 16, "AlH*": 1.8, "O*": 0.61}, "change_in_solids": {"Al(s)": 4.1}}]}, "simulated_window_up_to_400_°C": {"rev-vdW-DF2": "none", "r²SCAN+rVV10": "none", "optB88-vdW": "none", "RPBE": "none", "agreement": "No functional has one.", "rev-vdW-DF2, if every adsorbate crowds every other": "none", "self-limited growth, without the window's other conditions": {"rev-vdW-DF2": "375 to 400 °C", "r²SCAN+rVV10": "none", "optB88-vdW": "none", "RPBE": "none"}}}